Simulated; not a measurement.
{"formula": "LaAu4Zn2", "space_group": "I4/mmm", "property": "relaxed structure and formation energy", "method": {"name": "r²SCAN", "program": "our DFT code", "known_error": "On alloys and other crystals with few anions or none in our tests, it missed measured formation enthalpies by 0.05 eV per atom and volumes by 1.5% on average. Its competing phases and elements may have used any of our builds. Put on one zero, their energies agreed within 0.13 meV per atom in nine of ten, but about one magnetic run in fifty ended in another state."}, "notes": ["A learned potential took the relaxation's first steps, and DFT finished it. No distortion of lower symmetry was looked for, except any that an order of spins or orbitals brings, so the crystal may be unstable against one.", "The values with spin–orbit coupling rest on a further run, with no atom moved. All the others leave it out. In our tests on six compounds, our DFT code and VASP differed by 0.01 eV per atom on average in the coupling's effect on the formation energy.", "The hull is built from a list of measured and predicted phases of these elements, in the same method. Most of those were relaxed by a learned potential and then loosely by DFT, which in a few left the potential's cell as it was.", "In our tests the cohesive energies of 22 transition metals missed by 0.4 eV per atom on average, and a compound carries its elements' errors in proportion.", "The states at the Fermi level are averaged over about 0.1 eV.", "The formation energy is relative to double hcp La, fcc Au and hcp Zn.", "Our list of phases has no other structure of this formula, so none was compared."], "structure": {"cell": {"a": 7.039, "c": 5.374}, "sites": [["La", "2a", 0, 0, 0], ["Au", "8h", 0.3019, 0.3019, 0], ["Zn", "4d", 0, 0.5, 0.25]], "relaxed_in": "r²SCAN", "before_relaxation": {"source": "a calculated one from the Alexandria database", "space_group": "I4/mmm", "cell": {"a": 7.111, "c": 5.417}, "sites": [["La", "2a", 0, 0, 0], ["Au", "8h", 0.3018, 0.3018, 0], ["Zn", "4d", 0, 0.5, 0.25]]}}, "values": {"formation_energy_eV_per_atom": -0.572, "energy_above_hull_meV_per_atom": 0, "cohesive_energy_eV_per_atom": 3.51, "band_gap_eV": 0.0, "states_at_fermi_level_per_eV_per_atom": 0.41, "unenhanced_sommerfeld_coefficient_mJ_per_K2_per_mol_of_atoms": 0.96, "density_g_per_cm3": 13.19, "volume_Å3_per_atom": 19.02, "magnetic_order": "none", "formation_energy_with_spin_orbit_eV_per_atom": -0.584, "band_gap_with_spin_orbit_eV": 0.0, "states_at_fermi_level_with_spin_orbit_per_eV_per_atom": 0.42, "dimensions_of_bonding": 3, "is_polar": false, "nearest_neighbours_Å": {"Zn–Zn": 2.69, "Au–Au": 2.79, "La–Au": 3.01}, "neighbours": {"La": "12 Au (4 at 3.01 and 8 at 3.33 Å)", "Au": "4 Au (2 at 2.79 and 2 at 2.88 Å), 4 Zn at 2.88 Å and 3 La (1 at 3.01 and 2 at 3.33 Å)", "Zn": "2 Zn at 2.69 Å and 8 Au at 2.88 Å"}, "shortest_distances_of_other_pairs_Å": {"La–Zn": 3.77}, "lowest_mixture_of_other_formulas": [{"formula": "La2Au6Zn3", "space_group": "R-3c", "share_of_atoms": 0.524, "formation_energy_eV_per_atom": -0.661, "structure_is_by_analogy": true}, {"formula": "La2Au9Zn3", "space_group": "C222", "share_of_atoms": 0.333, "formation_energy_eV_per_atom": -0.563, "structure_is_by_analogy": true}, {"formula": "AuZn", "space_group": "P2_13", "share_of_atoms": 0.143, "formation_energy_eV_per_atom": -0.232, "structure_is_by_analogy": true}], "energy_above_that_mixture_meV_per_atom": -5}, "notes_on_the_results": {"notes": ["The AuZn in the mixture lies 10 meV per atom below a measured form, which is in space group Pm-3m (COD 1510322).", "The relaxed crystal is itself among the listed phases, one built by analogy with a form of CeAu₄Zn₂.", "No lower state came from starting with parallel spins."]}, "run_times": {"relaxation_and_ground_state": ["The learned potential PET-MAD, first guess at the structure, which DFT may not use (7 atoms): 15 s on 4 vCPUs (AMD EPYC).", "Our DFT code, r²SCAN single point, 5 runs (7 atoms): from 8 s (256 k-points, light settings) to 15 s (9×9×9 k-mesh) on 4 vCPUs (AMD EPYC), summing to 54 s.", "Our DFT code, r²SCAN relaxation (7 atoms, 7×7×7 k-mesh, 5 steps): 18 s on 4 vCPUs (AMD EPYC).", "Our DFT code, r²SCAN single point with band energies (7 atoms, 320 k-points, bands at 150 k-points): 23 s on 4 vCPUs (AMD EPYC).", "Our DFT code, r²SCAN single point with density of states (7 atoms, 6×6×6 k-mesh, 12×12×12 k-mesh for the density of states): 19 s on 4 vCPUs (AMD EPYC).", "Our DFT code, r²SCAN+SOC single point with density of states (7 atoms, 6×6×6 k-mesh, 12×12×12 k-mesh for the density of states): 20 s on 16 vCPUs (AMD EPYC).", "Together these used 14 vCPU-minutes."]}}